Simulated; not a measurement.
{"formula": "CdZn4Te4Se", "space_group": "Imm2", "property": "point defect", "of": {"defect": "Al on Zn's site", "site": ["Zn", "4d", 0, 0.4032, 0.0313]}, "method": {"name": "DD-RSH-CAM supercell at one k-point, with the atoms held where r²SCAN+rVV10 left them after a search in PBEsol, and corrected for its size", "program": "VASP 6.6.1, with our DFT code for the band gap and the permittivities, and pydefect 0.10.1 for the correction", "known_error": "Seventeen donors' levels were 0.19 eV from measured ones on average, but the six deeper than 0.1 eV were 0.4 off and the worst 1.7."}, "notes": ["Only the nearest neighbours are listed, so longer bonds may be left out.", "A shallow level's depth isn't the hybrid's own, since the model takes its mass and permittivity from the study in r²SCAN.", "The remaining notes are on the crystal's structure and ground state.", "The gap in r²SCAN+rVV10 is typically 20 to 30% too narrow, by our tests.", "With spin–orbit coupling a gap in r²SCAN+rVV10 is usually too narrow, so it needn't be nearer the real one than the gap without."], "structure": {"cell": {"a": 4.304, "b": 21.417, "c": 6.097}, "sites": [["Cd", "2a", 0, 0, 0], ["Zn", "4d", 0, 0.2029, 0.0334], ["Zn", "4d", 0, 0.4032, 0.0313], ["Te", "4d", 0, 0.1029, 0.2845], ["Te", "4d", 0, 0.3027, 0.2844], ["Se", "2b", 0, 0.5, 0.2459]], "relaxed_in": "r²SCAN+rVV10", "starting_structure": "a calculated one, made by putting other elements into a structure from the Materials Project or the Crystallography Open Database and relaxing it with the learned potential PET-OMat"}, "values": {"host_band_gap_eV": 2.48, "stable_charges": [1, 0], "transition_levels": [{"charges": "+1/0", "above_valence_band_eV": 2.47, "below_conduction_band_eV": 0.02, "kind": "shallow donor"}]}, "ground_state": {"method": "r²SCAN+rVV10", "program": "our DFT code", "energy_above_hull_meV_per_atom": 13, "magnetic_order": "none"}, "notes_on_the_results": {"notes": ["Charges from +1 to −1 were calculated, in a supercell of 50 atoms whose images lie 10.5 Å apart. There, at one mean-value k-point, away from Γ, VASP relaxed 13 defect structures with PBEsol, and then, with r²SCAN+rVV10, the best at each charge that the defect held. A relaxation stops, often at its first step in the second functional, once it is predicted to gain under 4 meV more in the first or 8 meV in the second, and that gain is counted. One that runs out of steps may have up to 50 meV left. The size correction (after Kumagai and Oba) uses a static permittivity of 10.3. Of two sites it is on the one that is lowest at a charge of +1, by 0.08 eV in PBEsol. Its other charges were started only there, and on another site its levels may differ.", "VASP then ran DD-RSH-CAM on three of the defect's structures and on the perfect cell, with the atoms held. Those are the states that were stable in r²SCAN or might become so, and the hybrid hasn't tested any other charge. The valence-band top is the perfect cell's highest level, moved by r²SCAN's step from its k-point to the true top, and the gap of 2.5 eV is DD-RSH-CAM's by our DFT code. These values leave out spin–orbit coupling, which narrows the ground state's gap by 0.23 eV. DD-RSH-CAM's share of exact exchange falls from 100% at short range to 13% at long range, which is the inverse of the crystal's electronic permittivity, and is half way between at 0.4 Å.", "As the Fermi level rises through the gap, the defect's charge goes from +1 to 0. (+1/0) is shallow: no deeper state of its electron was found, and a hydrogen-like model with a calculated band mass of 0.12 free-electron masses binds it by roughly 0.016 eV. No negative state was found to be stable in the gap (though the crossing (+1/−1) lies only 0.01 eV inside the conduction band).", "Counting from the valence-band top, the study from r²SCAN+rVV10's energies, in HSE06's gap of 2.0 eV, has (+1/0) shallow, about 0.016 eV from the conduction-band bottom by a hydrogen-like model.", "At a charge of +1, it has 1 Se at 2.42 Å and 3 Te at 2.65 Å, where Zn had 1 Se at 2.45 Å and 3 Te at 2.64 Å."]}, "run_times": {"this_property": ["Our DFT code, r²SCAN DFPT permittivity and Born charges with their ground state (10 atoms, 64 k-points, 432-point k-mesh for the density and further k-points of its own for the field's response): 1.7 min on 16 vCPUs (AMD EPYC).", "Our DFT code, RPA@r²SCAN dielectric matrix at one q-point with its ground state (10 atoms, 9 k-points, 1,172 empty bands, 150 eV screening cutoff): 99 s on 16 vCPUs (AMD EPYC).", "Our DFT code, DD-RSH-CAM single point (10 atoms, 48 k-points): 82 s on 16 vCPUs (AMD EPYC).", "Our DFT code, r²SCAN single point, 2 runs (10 atoms): 8 s (36 k-points) and 19 s (200 k-points) on 4 vCPUs (AMD EPYC 9R45).", "Our DFT code, r²SCAN single point with band energies, 2 runs (10 atoms, 36 k-points): 14 s (bands at 4 k-points) and 42 s (bands at 60 k-points) on 4 vCPUs (Intel Xeon).", "Our DFT code, HSE06 single point (10 atoms, 48 k-points): 87 s on 16 vCPUs (AMD EPYC).", "Our DFT code, r²SCAN single point with band energies (10 atoms, 100 k-points, bands at 4 k-points): 13 s on 4 vCPUs (AMD EPYC).", "Our DFT code, r²SCAN DFPT Γ-point phonons, permittivity and Born charges with their ground state (10 atoms, 64 k-points, 432-point k-mesh for the density and further k-points of its own for the field's response): 2.0 min on 16 vCPUs (AMD EPYC).", "pydefect, finite-size charge corrections, 18 runs: 2 to 3 s each on 4 vCPUs, summing to 44 s.", "Its runs, timed or not, include those on the perfect crystal, and the semilocal search for the defect's structures."]}}